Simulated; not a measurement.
{"formula": "AgPtF5", "space_group": "C2/c", "property": "spin–orbit splittings at the band edges", "method": {"name": "r²SCAN with spin–orbit coupling", "program": "dft", "known_error": "In our tests on 11 semiconductors with no atom heavier than tellurium, r²SCAN's split-off energies were typically 5% under the measured ones (in Carrier and Wei, arXiv:cond-mat/0403409), while its gaps are usually too narrow, and its spin splittings have had only one test against measurement (Sakano et al., arXiv:1205.3005)."}, "notes": ["The bands, and so the gap, were made self-consistent with spin–orbit coupling, with no atom moved.", "The crystal has an inversion, which with time reversal keeps every level twofold, so no band's spins are split.", "Coordinates of k are in the reciprocal axes of the conventional cell.", "The remaining notes are on the crystal's structure and ground state.", "r²SCAN puts Cu's and Ag's filled d levels too high, so such a compound's gap is typically 1 to 2 eV too narrow, and can close."], "caution": "The crystal's structure or ground state is in some doubt; see the notes after the results.", "structure": {"cell": {"a": 8.794, "b": 6.916, "c": 7.438, "beta": 110.83}, "sites": [["Ag", "4e", 0, 0.47, 0.25], ["Pt", "4a", 0, 0, 0], ["F", "4e", 0, 0.101, 0.25], ["F", "8f", 0.054, 0.2693, 0.9735], ["F", "8f", 0.2276, 0.0725, 0.6236]], "relaxed_in": "r²SCAN", "starting_structure": "a calculated one from the Alexandria database"}, "values": {"r²SCAN_gap_without_the_coupling_eV": 0.42, "r²SCAN_gap_with_the_coupling_eV": 0.46, "valence_top_at": "near k = (0.17, 0.5, −0.33)", "conduction_bottom_at": "near k = (0.75, 0, 0)", "valence_spin_splitting_meV": 0, "valence_spin_splitting_coefficient_α_eV_Å": 0, "conduction_spin_splitting_meV": 0, "conduction_spin_splitting_coefficient_α_eV_Å": 0}, "ground_state": {"method": "r²SCAN", "program": "dft", "energy_above_hull_meV_per_atom": 33, "magnetic_order": "none"}, "notes_on_the_results": {"notes": ["Without the coupling, neither edge is a threefold level that lies clear of the other bands, so no split-off energy is given.", "The remaining notes are on the crystal's structure and ground state.", "The crystal lies 33 meV per atom above another structure of this formula, one built by analogy with a form of AgGeF₅, in space group C2/c too but with its atoms arranged differently."]}, "run_times": {"this_property": ["r²SCAN+SOC single point with band energies (14 atoms, 75 k-points, with a search for the band edges over many further k-points): 14 s on 16 vCPUs (AMD EPYC)."]}}